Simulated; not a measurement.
{"formula": "C2H6O2", "space_group": "P2_12_12_1", "property": "point defect", "of": {"defect": "O vacancy", "site": ["O", "4a", 0.0054, 0.649, 0.894]}, "method": {"name": "DD-RSH-CAM supercell at one k-point, with the atoms held where r²SCAN+rVV10 left them after a search in PBEsol, and corrected for its size", "program": "VASP 6.6.1, with our DFT code for the band gap and the permittivities, and pydefect 0.10.1 for the correction", "known_error": "Seven anion vacancies' levels were 0.2 eV from measured ones on average."}, "notes": ["Only the nearest neighbours are listed, so longer bonds may be left out.", "In our tests on nine oxides of Zn, Cd or main-group metals, DD-RSH-CAM's gap was always wider than the measured one, by 0.7 eV on average. So this gap may be too wide, and levels may lie nearer one edge or both than is given.", "The remaining notes are on the crystal's structure and ground state.", "In a crystal of molecules, the gap in r²SCAN+rVV10 was typically 35 to 45% narrower than by G₀W₀ in our tests."], "caution": "Some of these results are doubtful; see the notes after them.", "values": {"host_band_gap_eV": 10.5, "stable_charges": [2, 0, -1], "transition_levels": [{"charges": "+2/0", "above_valence_band_eV": 3.5, "below_conduction_band_eV": 6.99}, {"charges": "0/-1", "above_valence_band_eV": 9.71, "below_conduction_band_eV": 0.78}]}, "structure": {"cell": {"a": 4.803, "b": 6.724, "c": 9.124}, "sites": [["C", "4a", 0.0257, -0.0099, 0.3712], ["C", "4a", 0.1009, 0.9786, 0.5315], ["H", "4a", 0.0122, 0.8437, 0.5798], ["H", "4a", 0.0934, 0.6014, 0.8026], ["H", "4a", 0.1069, 0.8591, 0.3144], ["H", "4a", 0.122, 0.1219, 0.3224], ["H", "4a", 0.1612, 0.3726, 0.6228], ["H", "4a", 0.1717, 0.0289, 0.0421], ["O", "4a", 0.0054, 0.649, 0.894], ["O", "4a", 0.2318, 0.5056, 0.6502]], "relaxed_in": "r²SCAN+rVV10", "starting_structure": "a measured one from the Crystallography Open Database"}, "ground_state": {"method": "r²SCAN+rVV10", "program": "our DFT code", "energy_above_hull_meV_per_atom": 157, "magnetic_order": "none"}, "notes_on_the_results": {"notes": ["Charges from +2 to −2 were calculated, in a supercell of 160 atoms whose images lie 11.3 Å apart. There, at one mean-value k-point, away from Γ, VASP relaxed ten defect structures with PBEsol, and then, with r²SCAN+rVV10, the best at each charge that the defect held. A relaxation stops, often at its first step in the second functional, once it is predicted to gain under 4 meV more in the first or 8 meV in the second, and that gain is counted. One that runs out of steps may have up to 50 meV left. The size correction (after Kumagai and Oba) uses a static permittivity of 2.9 to 3.4 by axis. Of two sites it is on the one that is lowest at a charge of 0, by 0.02 eV in PBEsol. Its other charges were started only there, and on another site its levels may differ.", "VASP then ran DD-RSH-CAM on five of the defect's structures and on the perfect cell, with the atoms held. Those are the states that were stable in r²SCAN or might become so, and the hybrid hasn't tested any other charge. The valence-band top is the perfect cell's highest level, moved by r²SCAN's step from its k-point to the true top, and the gap of 10.5 eV is DD-RSH-CAM's by our DFT code. DD-RSH-CAM's share of exact exchange falls from 100% at short range to 42% at long range, which is the inverse of the crystal's electronic permittivity, and is half way between at 0.3 Å.", "As the Fermi level rises through the gap, the defect's charge goes from +2 to 0, then −1. (+2/0) lies 3.50 eV above the valence-band top and 6.99 eV below the conduction-band bottom. It takes more than one electron at once (negative U), and there the charge +1 lies 0.72 eV higher. (0/−1) lies 9.71 eV above the valence-band top and 0.78 eV below the conduction-band bottom.", "Counting from the valence-band top, the study from r²SCAN+rVV10's energies, in HSE06's gap of 7.4 eV, has (+2/0) at 1.48 eV; (0/−1) at 7.16 eV. That puts (+2/0) 5.95 eV and (0/−1) 0.28 eV below HSE06's conduction-band bottom.", "At a charge of 0, its nearest H (at first 0.99 Å away) moves about 0.45 Å inwards, and one C and one H have formed a bond of 1.09 Å. At a charge of −1, with one unpaired electron, one H atom nearby moves 1.0 Å, into the empty site, and then has 1 C at 1.10 Å, while one other H atom moves 0.5 Å away from the site. At a charge of +2, one H atom nearby moves 1.1 Å, and then has 1 O at 0.99 Å, while 8 other H atoms move 0.6 to 1.1 Å, and 12 atoms have between them formed 5 H–O bonds of 0.96 to 1.08 Å and 1 C–H bond of 1.10 Å.", "At a charge of +2, DD-RSH-CAM leaves a force of 2.0 eV/Å, net of any in the perfect cell, on an atom, so that state might gain up to some tenths of an eV by relaxing.", "The remaining notes are on the crystal's structure and ground state.", "Its volume ends 8% smaller than in the measured structure from which it began. The calculation leaves out thermal and zero-point expansion."]}, "run_times": {"this_property": ["Our DFT code, r²SCAN DFPT permittivity and Born charges with their ground state (40 atoms, 36 k-points, further k-points of its own for the field's response): 14 s on 16 vCPUs (Intel Xeon).", "Our DFT code, RPA@r²SCAN dielectric matrix at one q-point with its ground state (40 atoms, 2 k-points, 1,229 empty bands, 150 eV screening cutoff): 15 s on 16 vCPUs (AMD EPYC).", "Our DFT code, DD-RSH-CAM single point (40 atoms, 16 k-points): 57 s on 16 vCPUs (Intel Xeon).", "Our DFT code, DD-RSH-CAM's screened stand-in single point with band energies (40 atoms, 16 k-points, bands at 1 k-point): 92 s on 16 vCPUs (Intel Xeon).", "Our DFT code, r²SCAN single point (40 atoms, 36 k-points): 8 s on 4 vCPUs (Intel Xeon).", "Our DFT code, r²SCAN single point (40 atoms, 120 k-points): 8 s on 16 vCPUs (AMD EPYC).", "Our DFT code, r²SCAN single point with band energies, 2 runs (40 atoms): 10 s (90 k-points, bands at 4 k-points) and 13 s (36 k-points, bands at 69 k-points) on 16 vCPUs.", "Our DFT code, r²SCAN single point with band energies (40 atoms, 36 k-points, bands at 10 k-points): 17 s on 4 vCPUs (Intel Xeon).", "Our DFT code, HSE06 single point with band energies (40 atoms, 16 k-points, bands at 1 k-point): 62 s on 16 vCPUs (Intel Xeon).", "Our DFT code, r²SCAN DFPT Γ-point phonons, permittivity and Born charges with their ground state (40 atoms, 36 k-points, further k-points of its own for the field's response): 67 s on 16 vCPUs (Intel Xeon).", "pydefect, finite-size charge corrections, 16 runs: 2 to 5 s each on 4 vCPUs, summing to 40 s.", "Its runs, timed or not, include those on the perfect crystal, and the semilocal search for the defect's structures."]}}